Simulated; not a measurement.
{"formula": "Y2O3", "space_group": "Ia-3", "property": "point defect", "of": {"defect": "Mg on Y's site", "site": ["Y", "24d", 0.2826, 0, 0.25]}, "method": {"name": "DD-RSH-CAM supercell at one k-point, with the atoms relaxed from where r²SCAN left them after a search in PBEsol, and corrected for its size, with r²SCAN's changes of energy in a larger supercell of 160 atoms", "program": "VASP 6.6.1, with our DFT code for the band gap and the permittivities, and pydefect 0.10.1 for the correction", "known_error": "Four deep acceptors' levels were 0.4 to 1.2 eV deeper than measured; those tests had no larger supercell and no relaxation in the hybrid."}, "notes": ["This Mg has no valence electron left to give once the defect's charge is −1, so at +1 the further holes are on the host's atoms, some of which may have formed a new bond. Only the nearest neighbours are listed, so longer bonds may be left out. An element's sites are numbered in the order in which the structure lists them.", "The remaining notes are on the crystal's structure and ground state.", "The gap in r²SCAN is typically 20 to 30% too narrow, by our tests."], "caution": "Some of these results are doubtful; see the notes after them.", "values": {"host_band_gap_eV": 7.06, "stable_charges": [2, 1, 0, -1], "further_charges_may_be_stable": true, "transition_levels": [{"charges": "+2/+1", "above_valence_band_eV": 1.88, "below_conduction_band_eV": 5.18}, {"charges": "+1/0", "above_valence_band_eV": 2.2, "below_conduction_band_eV": 4.85}, {"charges": "0/-1", "above_valence_band_eV": 2.32, "below_conduction_band_eV": 4.74}], "capture_of_a_carrier": {"charge_before": 0, "captures": "electron", "zero_phonon_line_eV": 4.74, "relaxation_energy_eV": 1.49, "mean_phonon_energy_meV": 48, "huang_rhys_factor": 30.9, "classical_barrier_to_nonradiative_capture_eV": 1.78, "emission_peak_if_radiative_eV": 3.25, "emission_width_at_300_K_eV": 0.74}}, "structure": {"cell": {"a": 10.61}, "sites": [["Y", "8a", 0, 0, 0], ["Y", "24d", 0.2826, 0, 0.25], ["O", "48e", 0.0983, 0.1408, 0.6299]], "relaxed_in": "r²SCAN", "starting_structure": "a measured one from the Crystallography Open Database"}, "ground_state": {"method": "r²SCAN", "program": "our DFT code", "energy_above_hull_meV_per_atom": 0, "magnetic_order": "none"}, "notes_on_the_results": {"notes": ["Charges from +3 to −1 were calculated, in a supercell of 80 atoms whose images lie 10.6 Å apart. There, at one mean-value k-point, away from Γ, VASP relaxed 44 defect structures with PBEsol, and then, with r²SCAN, the best at each charge that the defect held. A relaxation stops, often at its first step in the second functional, once it is predicted to gain under 4 meV more in the first or 8 meV in the second, and that gain is counted. One that runs out of steps may have up to 50 meV left. The size correction (after Kumagai and Oba) uses a static permittivity of 12.8. Each of two sites of Y had its own search through the charges. The numbers here are for the site Y2, on which the defect costs least in r²SCAN, to within 0.05 eV, at a charge of 0.", "VASP then relaxed the perfect cell and six of the defect's structures in DD-RSH-CAM, on the same lattice. The perfect cell's atoms moved by up to 0.02 Å, which gained 0.07 eV, and the defect's structures were given the same moves beforehand. The valence-band top is the perfect cell's highest level, moved by r²SCAN's step from its k-point to the true top, and the gap of 7.1 eV is DD-RSH-CAM's by our DFT code. DD-RSH-CAM's share of exact exchange falls from 100% at short range to 27% at long range, which is the inverse of the crystal's electronic permittivity, and is half way between at 0.3 Å.", "With r²SCAN, VASP also relaxed the states that are stable or nearly so in a larger supercell, of 160 atoms whose images lie 15.0 Å apart, and corrected them likewise. That changed their energies by +0.02 eV at +1, −0.02 eV at 0 and +0.02 eV at −1. DD-RSH-CAM wasn't run in that cell, and its energies at those charges are given the same changes.", "As the Fermi level rises through the gap, the defect's charge goes from +2 to +1, then 0, then −1. (+2/+1) lies 1.88 eV above the valence-band top and 5.18 eV below the conduction-band bottom. (+1/0) lies 2.20 eV above the valence-band top and 4.85 eV below the conduction-band bottom. (0/−1) lies 2.32 eV above the valence-band top and 4.74 eV below the conduction-band bottom.", "Counting from the valence-band top, the study from r²SCAN's energies, in HSE06's gap of 5.7 eV, has (+1/0) unsettled at 0.82 eV; (0/−1) at 1.34 eV. That puts (0/−1) 4.32 eV below HSE06's conduction-band bottom. That study's energy at a charge of 0 isn't plain r²SCAN's, whose self-interaction tends to spread a carrier. The trapped hole's energy is taken from its orbital, as calculated in the same structure without that carrier.", "At a charge of −1, it has 6 O at 2.18 to 2.34 Å, where Y had 6 O at 2.26 to 2.31 Å. At a charge of 0, with one unpaired electron and 79% of the atoms' spin on one O, it has 5 O at 2.00 to 2.26 Å, where Y had 6 O at 2.26 to 2.31 Å (of which 1 O is now 2.88 Å away), and lies 0.3 Å off the site. At a charge of +1, it has 6 O at 2.11 to 2.22 Å, where Y had 6 O at 2.26 to 2.31 Å, and 2 O atoms have moved 0.8 Å off their sites. At a charge of +2, with one unpaired electron and 93% of the atoms' spin on two O, it has 6 O at 2.01 to 2.45 Å, where Y had 6 O at 2.26 to 2.31 Å, and lies 0.5 Å off the site, and 2 O atoms have moved 0.9 to 1.0 Å off their sites.", "At a charge of +3 the run of a structure that isn't among the stable ones in r²SCAN didn't finish soundly, and is left out.", "The defect's own relaxation in DD-RSH-CAM gained 0.88 eV at +2, 0.09 eV at +1, 0.67 eV at 0 and 0.01 eV at −1. With self-interaction taken out, the study in r²SCAN traps a hole 1.34 eV from the valence-band top, at a charge of 0. Methods can differ by half an eV or more on such a carrier, even on one structure.", "At a charge of 0 the defect can capture an electron from the conduction-band bottom, which frees 4.74 eV. The atoms then move, by 3.4 amu^½ Å in mass-weighted distance, and give 1.49 eV to phonons, so the emission peaks at 3.25 eV. Of that relaxation, 0.33 eV is the correction for the cell's size, mostly for the ions' polarisation beyond it. The motion and its forces are only those within the cell. By the forces that set off that motion, the phonons' mean energy is 48 meV, and so the Huang–Rhys factor is 31. That makes the band 0.63 eV wide at half its height in the cold, and 0.74 eV at 300 K. The two states' parabolas cross 1.8 eV up, which is the classical barrier to capture without light. Any error in DD-RSH-CAM's gap passes into these energies. Stiff modes rule the phonons' mean energy, so the Huang–Rhys factor is a lower bound. This hybrid's light wasn't checked against measurement.", "The levels on the other site are only for information, and are from r²SCAN's energies in the first supercell, counted from HSE06's valence-band top. On Y1 it costs 0.09 eV less in mid-gap, and has (+1/0) unsettled at 0.53 eV; (0/−1) at 1.14 eV.", "The charge 0 is stable by only 0.06 eV, which is within this method's error, so it may not be stable at all. In our tests on nine oxides of Zn, Cd or main-group metals, DD-RSH-CAM's gap was always wider than the measured one, by 0.7 eV on average. So this gap may be too wide, and levels may lie nearer one edge or both than is given.", "The remaining notes are on the crystal's structure and ground state.", "Only estimates put some other structures of this formula higher, so one may still be lower. They rest partly on a stored DFT result in ABINIT's r²SCAN, shifted by a fit to the scale of our DFT code's r²SCAN, and partly on structures that a learned potential relaxed, and DFT didn't."]}, "run_times": {"this_property": ["Our DFT code, r²SCAN DFPT permittivity and Born charges with their ground state (40 atoms, 3×3×3 k-mesh, further k-points of its own for the field's response): 73 s on 4 vCPUs (AMD EPYC 9R45).", "Our DFT code, RPA@r²SCAN dielectric matrix at one q-point with its ground state (40 atoms, 1 k-point, 2,492 empty bands, 100 eV screening cutoff): 53 s on 16 vCPUs (AMD EPYC).", "Our DFT code, DD-RSH-CAM single point (40 atoms, 2×2×2 k-mesh): 71 s on 16 vCPUs (AMD EPYC).", "Our DFT code, DD-RSH-CAM's screened stand-in single point with band energies (40 atoms, 2×2×2 k-mesh, bands at 2 k-points): 2.0 min on 16 vCPUs (AMD EPYC).", "Our DFT code, r²SCAN single point (40 atoms, 3×3×3 k-mesh): 11 s on 4 vCPUs (Intel Xeon 6975P-C).", "Our DFT code, HSE06 single point with band energies (40 atoms, 2×2×2 k-mesh, bands at 2 k-points): 1.7 min on 16 vCPUs (AMD EPYC).", "Our DFT code, r²SCAN single point with band energies (40 atoms, 32 k-points, bands at 4 k-points): 79 s on 4 vCPUs (AMD EPYC 7R43).", "Our DFT code, r²SCAN DFPT Γ-point phonons, permittivity and Born charges with their ground state (40 atoms, 3×3×3 k-mesh, further k-points of its own for the field's response): 6 s on one H100 GPU.", "pydefect, finite-size charge corrections, 68 runs: 2 to 4 s each on 4 vCPUs, summing to 2.7 min.", "Its runs, timed or not, include those on the perfect crystal, and the semilocal search for the defect's structures."]}}